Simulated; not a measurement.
{"formula": "TiNbC2", "space_group": "P4/mmm", "property": "surface energy and work function", "of": {"face": "(0 0 1)", "terminations": ["TiC, with NbC at 2.20 Å beneath it as cut", "NbC, with TiC at 2.20 Å beneath it as cut"]}, "method": {"name": "r²SCAN on a slab", "program": "dft", "known_error": "In our r²SCAN tests, work functions were 0.2 eV too low on average and up to 0.7 (37 faces of 16 crystals), and five elements' mean surface energies within 21% of measurement; compounds' are untested."}, "notes": ["The surface stress is rough: in our test on one face of a metal, it went from 0.8 to 1.9 N/m with the mesh and the thickness.", "The cut breaks 41.0 Ti–Nb (3.12 Å), 10.3 Nb–C (2.20 Å) and 10.3 Ti–C (2.20 Å) bonds per nm², for the two new faces together.", "The slab's two sides differ, so its energy and stress are their means, and any pair of numbers is in the order of the terminations.", "The slab is bare and stoichiometric. A learned potential (PET-OMat) chose its cut and starting positions, from which r²SCAN relaxed it, with its middle held. A reconstruction may have been missed, and no other thickness was tried."], "caution": "The crystal's structure or ground state is in some doubt; see the notes after the results.", "structure": {"cell": {"a": 3.123, "c": 4.401}, "sites": [["Ti", "1a", 0, 0, 0], ["Nb", "1d", 0.5, 0.5, 0.5], ["C", "1b", 0, 0, 0.5], ["C", "1c", 0.5, 0.5, 0]], "relaxed_in": "r²SCAN", "starting_structure": "a calculated one from the Open Quantum Materials Database", "slab": {"atoms": 16, "thickness_A": 17.6, "surface_cell": {"a": 3.12, "b": 3.12, "gamma": 90.0}}}, "values": {"mean_surface_energy_J_per_m2": 1.63, "work_function_eV": [4.1, 3.57], "mean_tensile_surface_stress_averaged_over_directions_N_per_m": 3.4, "outer_atoms_move_out_from_slab_middle_A": [{"Ti": -0.1, "C": 0.01}, {"Nb": -0.14, "C": 0.02}]}, "ground_state": {"method": "r²SCAN", "program": "dft", "energy_above_hull_meV_per_atom": 7, "magnetic_order": "none"}, "notes_on_the_results": {"notes": ["The remaining notes are on the crystal's structure and ground state.", "The crystal lies 7 meV per atom above another structure of this formula, one from our own calculations in space group I4_1/amd."]}, "run_times": {"this_property": ["The learned potential PET-OMat, first guess at the structure, which DFT may not use (4 atoms): 7 s on 4 vCPUs (Intel Xeon).", "The learned potential PET-OMat, screening and relaxations of candidate slabs, 3 runs (at most 112 atoms): from 21 s (1 face) to 1.7 min (12 faces) on 16 vCPUs, summing to 2.4 min.", "r²SCAN relaxation in a fixed cell, 3 runs (cell with vacuum): from 15 s (16 atoms, 144 k-points, 5 steps) to 37 s (40 atoms, 54 k-points, 6 steps) on 16 vCPUs (AMD EPYC), summing to 70 s.", "r²SCAN single point, 3 runs: from 10 s (8 atoms, 2,457 k-points) to 29 s (40 atoms, 117 k-points, cell with vacuum) on 16 vCPUs (AMD EPYC), summing to 62 s.", "r²SCAN single point, 3 runs: from 14 s (4 atoms, 4,860 k-points) to 36 s (16 atoms, 324 k-points, cell with vacuum) on 4 vCPUs, summing to 84 s.", "Together these used 80 vCPU-minutes.", "These runs were for 3 cuts of its faces together."]}}